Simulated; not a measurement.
{"reaction": "[Sn(H₂O)₅]²⁺ + C₆H₄N₃⁻ ⇌ [Sn(C₆H₅N₃)(OH)(H₂O)₂]⁺ + 2 H₂O", "what": "Binding of C₆H₄N₃⁻, to give Sn(II) with 1 × benzotriazole, at a net charge of +1", "ligand": {"name": "benzotriazole", "as_a_neutral_molecule": "C₆H₅N₃", "SMILES_without_its_movable_protons,_and_with_its_donors_numbered": "c12ccccc1[n-:1][n:2][n:3]2"}, "about": "An equilibrium in water at 25 °C and infinite dilution, of the sort that decides what wet etches, cleans and polishes dissolve and keep in solution. A complex here has one central atom, and is given in its lowest form found, with whatever number of bound waters that has. Ions and ligands are crossed to fill series, so many of these species would really precipitate, polymerise or react further, or form too slowly to be seen, and none of that is considered.", "series": ["Binding of C₆H₄N₃⁻, to give M(II) with 1 × benzotriazole, at a net charge of +1", "Binding of L, with a charge of −1, to give Sn(II) with 1 × L, at a net charge of +1", "Binding of C₆H₄N₃⁻, to give Sn(II) with n × benzotriazole, at a net charge of +2 − n"], "method": {"solvent": "There are two models of the water, both inside a continuum. The fuller one gives each solute 12 explicit outer waters, beyond any that are bound to its centre. The other has no outer waters. The continuum has no hydrogen bonds, and hydrates small or highly charged ions too weakly, so without outer waters a reaction that neutralises charge is often too favourable by many powers of ten.", "structures": "The learned potential OrbMol-v2, with a cheap continuum and corrections from DFT, searched the number of bound waters, the donors, the protons' places, the shape and the conformation. The lowest forms were then relaxed in B3LYP-D4 by PySCF, in C-PCM water with SMD's radii, with def2-SVP on H to F, def2-TZVP on heavier atoms (less the main groups' f functions), and diffuse functions on N, chalcogens and halogens. They were ranked by their free energy in ωB97M-V, the main method, less 8 kJ/mol for each bound water, which is our estimate of its gain from outer waters. The lowest was given outer waters, as were any close second and any likely form with one or two more bound waters, which may last only among outer ones. The lowest of those was then taken, by that method and the potential's vibrations, or by DFT's own where those were in doubt. It's used in every method. The model with no outer waters uses the form from which that cluster was begun, which needn't be its own lowest. Except under its clusters, a species is described below as it is with no outer waters.", "outer_waters": "The learned potential searched about 250 arrangements of the outer waters on that form, and B3LYP-D4 relaxed the whole of the likeliest cluster in which the solute keeps its protons and ligands. Its vibrations are from one-sided differences of DFT's forces, less the potential's estimate of their anharmonic error. A solute X has the chemical potential of X(H₂O)₁₂, less that of (H₂O)₁₂ at a twelfth of the liquid's concentration. One minimum so stands for the liquid's many arrangements. Bound waters may come off as it relaxes, which leaves more than 12 outer ones, and those further ones are subtracted at water's own chemical potential. The solute's conformation isn't searched again among the waters, so it may keep an inner hydrogen bond that they would really open. A free ligand, or an ion with only water's ligands, usually has the mean of two or three independent searches. Any CCSD(T) value with outer waters is ωB97M-V's, plus what CCSD(T) changes in the reaction without them, in which each proton is for this counted as H₃O⁺ less H₂O. There is none if a species has another form among the waters.", "free_energies": "All methods share the terms for nuclear motion: a rigid rotor with B3LYP-D4's unscaled harmonic vibrations, from differences of its forces, with Grimme's free-rotor entropy for modes under about 100 cm⁻¹. Small imaginary wavenumbers, which waters' nearly free turns often give, count as real. The terms include the spin's multiplicity and the symmetry number, which for a complex and its clusters is that of its donors on the nearest ideal polyhedron, halved if it's chiral and its ligand isn't. A linear complex has the whole molecule's, if that is larger. Other forms, conformers and orbital degeneracy aren't counted. Solutes are at 1 mol/L, and water is the pure liquid.", "further_searches": "The outer waters of [Sn(H₂O)₅]²⁺ were searched three more times than usual, since its first result was in doubt, and it has the mean of the clusters that are given below.", "energies": "Final energies are single points by PySCF, in the def2-TZVPD basis with density fitting, in SMD's continuum of water at 25 °C, with SMD18's radii for Br and I and at least 2 Å for each metal. Elements past Kr have def2's scalar-relativistic core potentials, and there is no other relativity, no spin–orbit coupling and no counterpoise correction. The second continuum is C-PCM, with 1.2 times the van der Waals radii (1.32 Å for H, and at least 2.4 Å for metals) and no surface tensions. The values in a vacuum are on the same structures. There most ions with two or more negative charges don't bind their last electrons, which only the basis holds in. CCSD(T) is a composite estimate of its basis limit in a vacuum, with ωB97M-V's solvation energy added: Hartree–Fock in quadruple zeta, MP2's correlation extrapolated from triple and quadruple zeta (both by PySCF), and Psi4's DLPNO-CCSD(T) less its local MP2 in triple zeta, with its normal cut-offs, but for a tight one on pairs and looser ones on triples. The bases are jun-cc-pV(n+d)Z for H, B to F and Al to Cl, cc-pwCVnZ for the d block, and aug-cc-pwCVnZ less its highest diffuse shell for the heavier p block, with core potentials from Cu on. The d block's outer cores and the heavier p block's d shells are correlated, and other cores are frozen. On 14 small reactions of ours, the local approximation was 0.014 eV (0.6% of their mean size) from canonical CCSD(T) on average, and at most 0.04 eV (3%), and bound every complex a little too weakly.", "water": "With outer waters, a water molecule's chemical potential is the step from (H₂O)₁₂ to (H₂O)₁₃, by the means of about 16 searches of each. Without them, it's that of one molecule in the continuum, at 55.34 mol/L.", "properties": "Charges, spins and Wiberg's bond orders are of ωB97M-V's orbitals in SMD, in intrinsic atomic orbitals that are built on the free atoms' Hartree–Fock orbitals. The frontier levels are that calculation's too, where the lowest empty one is often a diffuse state, and the dipole is about the centre of mass.", "tests": "Of 464 species that were searched again with twice the starts, 13 came out over 14 kJ/mol lower with outer waters, which is 2.5 powers of ten in a constant, and 13 as much higher. The largest fall was 25 kJ/mol. Of 925 searches of outer waters on ions that had several, 1 ended over 25 kJ/mol above their middle one, or the lower of two. Such a stray is left out, but wouldn't be noticed in a complex with a ligand, which nearly always has only one. In 189 reactions with no outer waters, ωB97M-V/def2-QZVPPD was 2.9 kJ/mol from the main method on average (4.2% of their free energies' mean size). In 189 reactions with no outer waters, ωB97M-V by Psi4 was 0.9 kJ/mol from the main method on average (1.3% of their free energies' mean size).", "runs": "The runs below include those on rival forms, whose warnings needn't apply to the forms that are used."}, "results": [{"model": "with 12 outer waters", "equation": "[Sn(H₂O)₅]²⁺ + C₆H₄N₃⁻ ⇌ [Sn(C₆H₅N₃)(OH)(H₂O)₂]⁺ + 2 H₂O", "known_error": "Against 553 binding constants that were measured, or follow from measured constants, ωB97M-V's values with 12 outer waters were 2.5 powers of ten off on average (50% of their mean size), with a mean error of +1.8. The other methods' average misses were: PBE0-D3(BJ) 3.3, r²SCAN-D4 2.9, CCSD(T) 2.5 (on 131). Between like-charged cases that differ only in the ion or the ligand, the 2741 changes were off by 67% of their measured mean size, and 92% of the 1754 of a power of ten or more had the right sign. Within one oxidation state, the 2708 changes were off by 67% of their measured mean size, and 92% of the 1736 of a power of ten or more had the right sign. The check of ωB97M-V, whose marks were 2 powers of ten, 50% and 85%, was missed. For the 270 with a ligand that we class, like this one, as binding by one donor, the mean error was +0.3, with a standard deviation of 1.9. For the 137 with this case's charges, the mean error was +1.3, with a standard deviation of 2.0. For the 15 with this ion, the mean error was +0.1, with a standard deviation of 3.9. Too few have this ligand to give an error for those.", "scatter": "Independent searches of one solute's outer waters scatter by about 6 kJ/mol, which here is a standard deviation of about 1.3 in the value.", "log₁₀ K of binding": {"ωB97M-V": 5.0, "PBE0-D3(BJ)": 4.8, "r²SCAN-D4": 5.1, "CCSD(T)": 6.1}, "agreement": "The 4 methods agree in sign, and span 1.3, or 26% of ωB97M-V's value. They share the structures and the model of the water, whose errors aren't in that spread."}, {"model": "with no outer waters", "equation": "[Sn(H₂O)₅]²⁺ + C₆H₄N₃⁻ ⇌ [Sn(C₆H₅N₃)(OH)(H₂O)₂]⁺ + 2 H₂O", "known_error": "Against 553 binding constants that were measured, or follow from measured constants, ωB97M-V's values with no outer waters were 9.3 powers of ten off on average (185% of their mean size), with a mean error of +9.3. The other methods' average misses were: PBE0-D3(BJ) 10.0, r²SCAN-D4 10.1, LC-ωPBE-D3(BJ) 10.4, CCSD(T) 9.1 (on 188). Between like-charged cases that differ only in the ion or the ligand, the 2741 changes were off by 121% of their measured mean size, and 93% of the 1754 of a power of ten or more had the right sign. Within one oxidation state, the 2708 changes were off by 120% of their measured mean size, and 93% of the 1736 of a power of ten or more had the right sign. The check of ωB97M-V, whose marks were 2 powers of ten, 50% and 85%, was missed. For the 270 with a ligand that we class, like this one, as binding by one donor, the mean error was +6.9, with a standard deviation of 5.1. For the 137 with this case's charges, the mean error was +7.7, with a standard deviation of 4.2. For the 15 with this ion, the mean error was +10.8, with a standard deviation of 7.8. Too few have this ligand to give an error for those.", "log₁₀ K of binding": {"ωB97M-V": 10.4, "PBE0-D3(BJ)": 11.8, "r²SCAN-D4": 11.2, "LC-ωPBE-D3(BJ)": 13.2, "CCSD(T)": 11.5}, "agreement": "The 5 methods agree in sign, and span 2.8, or 27% of ωB97M-V's value. They share the structures and the model of the water, whose errors aren't in that spread.", "in_another_continuum": {"ωB97M-V in C-PCM": 14.7}}], "free_energy's_parts_kJ_per_mol": {"ωB97M-V energy in a vacuum": -893.2, "ωB97M-V SMD solvation": 831.0, "B3LYP-D4 nuclear motion, with spin and symmetry": 3.0, "total with no outer waters": -59.2, "ωB97M-V change to the model with outer waters": 30.8, "total with 12 outer waters": -28.4}, "species": [{"species": "[Sn(H₂O)₅]²⁺", "spin": "singlet", "coordination_number": 5, "shape": "irregular, and nearest to square pyramidal", "bonds_to_the_centre": [{"donor": "H₂O", "B3LYP-D4_lengths_Å": [2.319, 2.481, 2.482, 2.491, 2.507], "ωB97M-V_bond_orders": [0.33, 0.26, 0.25, 0.25, 0.25]}], "ωB97M-V_charges_e": {"Sn": 1.26, "H₂O, on average": 0.15}, "most_positive_proton": {"on": "O", "ωB97M-V_charge_e": 0.44, "B3LYP-D4_bond_length_Å": 0.973}, "ωB97M-V_levels_eV": {"highest filled": -10.221, "lowest empty": 0.489}, "ωB97M-V_dipole_D": 5.11, "ωB97M-V_SMD_solvation_energy_kJ_per_mol": -917.5, "CCSD_T1_diagnostic": 0.0118, "B3LYP-D4_zero_point_energy_kJ_per_mol": 315.7, "symmetry_number": 4, "searched": {"relaxations by the learned potential": 264, "constitutions ranked by DFT": 10, "forms that DFT began to relax": 6}, "other_forms": [{"form": "[Sn(H₂O)₆]²⁺", "spin": "singlet", "shape": "pentagonal pyramidal", "donors": {"H₂O": 6}, "free_energy_above_it_with_no_outer_waters_kJ_per_mol": {"ωB97M-V": 6.6, "PBE0-D3(BJ)": 8.4, "r²SCAN-D4": 5.4, "LC-ωPBE-D3(BJ)": 10.0}}, {"form": "[Sn(H₂O)₄]²⁺", "spin": "singlet", "shape": "seesaw", "donors": {"H₂O": 4}, "free_energy_above_it_with_no_outer_waters_kJ_per_mol": {"ωB97M-V": 3.4, "PBE0-D3(BJ)": 4.0, "r²SCAN-D4": 6.8, "LC-ωPBE-D3(BJ)": -0.4}}], "forms_compared_with_outer_waters": {"about": "Each is from its own search, and as DFT left it. Their free energies are by ωB97M-V and the learned potential's vibrations, and are unsure by about 10 kJ/mol. ", "forms": [{"form": "[Sn(H₂O)₅]²⁺", "spin": "singlet", "shape": "square pyramidal", "donors": {"H₂O": 5}, "free_energy_kJ_per_mol": 0}, {"form": "[Sn(H₂O)₆]²⁺", "spin": "singlet", "shape": "pentagonal pyramidal", "donors": {"H₂O": 6}}]}, "its_clusters_with_outer_waters": [{"hydrogen_bonds_given_to_the_outer_waters": 8, "hydrogen_bonds_taken_from_them": 2, "ωB97M-V_charge_on_them_e": 0.56, "B3LYP-D4_bonds_to_the_centre_Å": {"H₂O": [2.218, 2.295, 2.387, 2.653, 2.821]}, "ωB97M-V_chemical_potential_less_that_with_no_outer_waters_kJ_per_mol": -32.2}, {"hydrogen_bonds_given_to_the_outer_waters": 9, "hydrogen_bonds_taken_from_them": 3, "ωB97M-V_charge_on_them_e": 0.55, "B3LYP-D4_bonds_to_the_centre_Å": {"H₂O": [2.281, 2.332, 2.442, 2.587, 2.758]}, "ωB97M-V_chemical_potential_less_that_with_no_outer_waters_kJ_per_mol": -6.0}, {"hydrogen_bonds_given_to_the_outer_waters": 9, "hydrogen_bonds_taken_from_them": 2, "ωB97M-V_charge_on_them_e": 0.58, "B3LYP-D4_bonds_to_the_centre_Å": {"H₂O": [2.224, 2.322, 2.39, 2.698, 2.752]}, "ωB97M-V_chemical_potential_less_that_with_no_outer_waters_kJ_per_mol": -17.1}, {"hydrogen_bonds_given_to_the_outer_waters": 10, "hydrogen_bonds_taken_from_them": 2, "ωB97M-V_charge_on_them_e": 0.6, "B3LYP-D4_bonds_to_the_centre_Å": {"H₂O": [2.259, 2.321, 2.441, 2.565, 2.777]}, "ωB97M-V_chemical_potential_less_that_with_no_outer_waters_kJ_per_mol": -20.9}, {"hydrogen_bonds_given_to_the_outer_waters": 10, "hydrogen_bonds_taken_from_them": 2, "ωB97M-V_charge_on_them_e": 0.63, "B3LYP-D4_bonds_to_the_centre_Å": {"H₂O": [2.229, 2.364, 2.514, 2.525, 2.742]}, "ωB97M-V_chemical_potential_less_that_with_no_outer_waters_kJ_per_mol": -21.6}]}, {"species": "C₆H₄N₃⁻", "spin": "singlet", "ωB97M-V_most_negative_donor's_charge_e": -0.39, "ωB97M-V_levels_eV": {"highest filled": -8.042, "lowest empty": 1.337}, "ωB97M-V_dipole_D": 9.48, "ωB97M-V_SMD_solvation_energy_kJ_per_mol": -246.2, "CCSD_T1_diagnostic": 0.0124, "B3LYP-D4_zero_point_energy_kJ_per_mol": 244.1, "symmetry_number": 2, "searched": {"relaxations by the learned potential": 176, "constitutions ranked by DFT": 1, "forms that DFT began to relax": 2}, "its_clusters_with_outer_waters": [{"hydrogen_bonds_given_to_the_outer_waters": 0, "hydrogen_bonds_taken_from_them": 5, "ωB97M-V_charge_on_them_e": -0.36, "ωB97M-V_chemical_potential_less_that_with_no_outer_waters_kJ_per_mol": -1.6}, {"hydrogen_bonds_given_to_the_outer_waters": 0, "hydrogen_bonds_taken_from_them": 5, "ωB97M-V_charge_on_them_e": -0.35, "ωB97M-V_chemical_potential_less_that_with_no_outer_waters_kJ_per_mol": -9.4}, {"hydrogen_bonds_given_to_the_outer_waters": 0, "hydrogen_bonds_taken_from_them": 4, "ωB97M-V_charge_on_them_e": -0.36, "ωB97M-V_chemical_potential_less_that_with_no_outer_waters_kJ_per_mol": -2.5}]}, {"species": "[Sn(C₆H₅N₃)(OH)(H₂O)₂]⁺", "spin": "singlet", "coordination_number": 4, "shape": "distorted seesaw", "bonds_to_the_centre": [{"donor": "ring N (like atom 2) of C₆H₅N₃", "B3LYP-D4_lengths_Å": [2.452], "ωB97M-V_bond_orders": [0.32]}, {"donor": "OH", "B3LYP-D4_lengths_Å": [2.065], "ωB97M-V_bond_orders": [0.68]}, {"donor": "H₂O", "B3LYP-D4_lengths_Å": [2.479, 2.551], "ωB97M-V_bond_orders": [0.26, 0.21]}], "ωB97M-V_charges_e": {"Sn": 1.14, "C₆H₅N₃": 0.23, "H₂O, on average": 0.11, "OH": -0.6}, "the_ligands'_movable_protons_are_on": {"ring N (like atom 1)": 1}, "most_positive_proton": {"on": "O", "ωB97M-V_charge_e": 0.433, "B3LYP-D4_bond_length_Å": 0.972}, "ωB97M-V_levels_eV": {"highest filled": -9.276, "lowest empty": 0.06}, "ωB97M-V_dipole_D": 5.77, "ωB97M-V_SMD_solvation_energy_kJ_per_mol": -271.1, "CCSD_T1_diagnostic": 0.0133, "B3LYP-D4_zero_point_energy_kJ_per_mol": 443.9, "symmetry_number": 1, "searched": {"relaxations by the learned potential": 220, "constitutions ranked by DFT": 25, "forms that DFT began to relax": 9}, "other_forms": [{"form": "[Sn(C₆H₅N₃)(OH)(H₂O)]⁺", "spin": "singlet", "shape": "trigonal pyramidal", "donors": {"ring N (like atom 1) of C₆H₅N₃": 1, "OH": 1, "H₂O": 1}, "the_ligands'_movable_protons_are_on": {"ring N (like atom 1)": 1}, "free_energy_above_it_with_no_outer_waters_kJ_per_mol": {"ωB97M-V": -11.8, "PBE0-D3(BJ)": -10.4, "r²SCAN-D4": -7.5, "LC-ωPBE-D3(BJ)": -17.1}}, {"form": "[Sn(C₆H₄N₃)(H₂O)₃]⁺", "spin": "singlet", "shape": "seesaw", "donors": {"ring N (like atom 2) of C₆H₄N₃": 1, "H₂O": 3}, "free_energy_above_it_with_no_outer_waters_kJ_per_mol": {"ωB97M-V": 4.6, "PBE0-D3(BJ)": 2.1, "r²SCAN-D4": 2.1, "LC-ωPBE-D3(BJ)": 8.2}}], "B3LYP-D4_harmonic_wavenumbers_cm⁻¹": "38 49 85 93 110 116 136 142 153 172 192 214 248 251 272 350 408 441 445 481 485 524 557 574 640 672 707 746 772 775 792 808 885 913 992 1006 1031 1035 1130 1141 1162 1268 1303 1323 1362 1419 1437 1484 1545 1568 1580 1636 1682 3194 3204 3218 3224 3425 3479 3737 3784 3785 3818", "B3LYP-D4_atoms_Å": "Sn 0.000 0.000 0.000; C 2.299 -0.211 -3.910; C 3.212 0.222 -4.892; C 3.356 -0.586 -6.006; C 2.619 -1.797 -6.156; C 1.717 -2.239 -5.203; C 1.572 -1.417 -4.072; N 0.814 -1.493 -2.945; N 1.054 -0.440 -2.169; N 1.931 0.343 -2.714; H 3.772 1.151 -4.769; H 4.051 -0.295 -6.796; H 2.775 -2.394 -7.058; H 1.153 -3.165 -5.316; O -0.740 -2.324 -0.747; O 1.467 -1.160 0.876; O 1.792 1.682 -0.322; H 0.152 -2.202 -2.610; H -0.362 -3.018 -0.180; H -1.703 -2.445 -0.697; H 2.267 -0.650 1.077; H 1.440 2.588 -0.307; H 2.100 1.530 -1.248", "forms_compared_with_outer_waters": {"about": "Each is from its own search, and as DFT left it. Their free energies are by ωB97M-V and the learned potential's vibrations, and are unsure by about 10 kJ/mol. ", "forms": [{"form": "[Sn(C₆H₅N₃)(OH)(H₂O)₂]⁺", "spin": "singlet", "shape": "seesaw", "donors": {"ring N (like atom 2) of C₆H₅N₃": 1, "H₂O": 2, "OH": 1}, "the_ligands'_movable_protons_are_on": {"ring N (like atom 1)": 1}, "free_energy_kJ_per_mol": 0}, {"form": "[Sn(C₆H₅N₃)(OH)(H₂O)]⁺", "spin": "singlet", "shape": "trigonal pyramidal", "donors": {"ring N (like atom 1) of C₆H₅N₃": 1, "OH": 1, "H₂O": 1}, "the_ligands'_movable_protons_are_on": {"ring N (like atom 1)": 1}, "free_energy_kJ_per_mol": 9}, {"form": "[Sn(C₆H₅N₃)(OH)(H₂O)₃]⁺", "spin": "singlet", "shape": "square pyramidal", "donors": {"ring N (like atom 2) of C₆H₅N₃": 1, "H₂O": 3, "OH": 1}, "the_ligands'_movable_protons_are_on": {"ring N (like atom 1)": 1}, "free_energy_kJ_per_mol": 27}]}, "its_clusters_with_outer_waters": [{"hydrogen_bonds_given_to_the_outer_waters": 6, "hydrogen_bonds_taken_from_them": 5, "ωB97M-V_charge_on_them_e": 0.12, "B3LYP-D4_bonds_to_the_centre_Å": {"ring N (like atom 2) of C₆H₅N₃": [2.439], "OH": [2.109], "H₂O": [2.36, 2.598]}, "ωB97M-V_chemical_potential_less_that_with_no_outer_waters_kJ_per_mol": -11.3}], "the_first_cluster's_B3LYP-D4_atoms_Å": "Sn 0.000 0.000 0.000; C 1.752 -2.247 -3.502; C 2.180 -2.411 -4.836; C 2.745 -3.632 -5.160; C 2.888 -4.675 -4.199; C 2.468 -4.533 -2.887; C 1.894 -3.292 -2.557; N 1.382 -2.777 -1.410; N 0.985 -1.527 -1.626; N 1.182 -1.181 -2.863; H 2.070 -1.608 -5.566; H 3.094 -3.809 -6.180; H 3.343 -5.616 -4.514; H 2.575 -5.330 -2.150; O -1.196 -1.986 0.439; O 1.136 -0.711 1.629; O 2.326 0.957 -0.650; H 1.379 -3.154 -0.427; H -1.303 -2.293 1.386; H -2.100 -1.977 0.033; H 2.069 -0.410 1.645; H 2.570 1.623 0.043; H 2.171 1.418 -1.508; O -0.029 -5.229 2.312; H 0.380 -5.653 3.081; H 0.665 -4.624 1.948; O 4.230 -1.003 -0.628; H 5.017 -0.661 -1.075; H 3.538 -0.302 -0.725; O 3.023 2.350 1.584; H 2.186 2.355 2.097; H 3.447 1.509 1.868; O -3.625 -1.896 -0.778; H -4.345 -1.627 -0.185; H -3.906 -2.757 -1.126; O 4.296 -3.486 0.580; H 4.398 -4.169 -0.100; H 4.290 -2.634 0.086; O 3.468 -2.135 4.022; H 2.506 -1.992 4.179; H 3.893 -1.954 4.874; O 0.715 1.810 3.120; H 0.738 0.909 2.740; H -0.144 2.168 2.848; O 1.640 -3.387 1.217; H 2.621 -3.469 1.129; H 1.466 -2.443 1.464; O -1.471 -2.944 2.935; H -0.795 -2.468 3.468; H -1.065 -3.831 2.789; O 0.710 -1.621 4.099; H 0.502 -0.879 4.687; H 0.826 -1.218 3.194; O 1.639 1.593 -3.227; H 1.356 0.647 -3.239; H 0.820 2.103 -3.316; O 3.965 -0.210 2.094; H 4.227 -0.633 1.252; H 3.875 -0.924 2.770"}], "run_times": ["a search by a learned potential (OrbMol-v2, with a cheap continuum), with single points by B3LYP-D4 in C-PCM water in PySCF, 3 runs (3 to 19 atoms): 18 to 232 s each on 8 vCPUs (AMD EPYC).", "relaxation of the likeliest forms by B3LYP-D4 in C-PCM water, in PySCF, 3 runs (13 to 26 atoms): 118 to 1,056 s each on 8 vCPUs (AMD EPYC).", "a search by a learned potential (OrbMol-v2, with a cheap continuum), with single points and forces by B3LYP-D4 in C-PCM water in PySCF (19 atoms): 189 s on 8 vCPUs (AMD EPYC).", "relaxation of the likeliest forms by B3LYP-D4 in C-PCM water, in PySCF, 2 runs (3 to 13 atoms): 17 to 59 s each on 4 vCPUs (AMD EPYC).", "vibrations by B3LYP-D4 in C-PCM water, in PySCF, 3 runs (3 to 13 atoms): 5 to 442 s each on 4 vCPUs (AMD EPYC).", "def2-TZVPD single points in PySCF, in four functionals in SMD water, and in ωB97M-V also in C-PCM and a vacuum, 9 runs (3 to 23 atoms): 11 to 1,322 s each on 4 vCPUs (AMD EPYC, Intel Xeon).", "vibrations by B3LYP-D4 in C-PCM water, in PySCF, 5 runs (16 to 23 atoms): 189 to 623 s each on 16 vCPUs (AMD EPYC, Intel Xeon).", "a search of outer waters by a learned potential (OrbMol-v2, with a cheap continuum), 13 runs (49 to 62 atoms): 580 to 1,781 s each on 32 vCPUs (AMD EPYC, Intel Xeon).", "relaxation with outer waters by B3LYP-D4 in C-PCM water, in PySCF, 12 runs (49 to 59 atoms): 406 to 1,725 s each on 16 vCPUs (AMD EPYC, Intel Xeon).", "def2-TZVPD single points in PySCF, in three functionals in SMD water, 10 runs (49 to 55 atoms): 663 to 1,086 s each on 16 vCPUs (AMD EPYC, Intel Xeon).", "vibrations with outer waters by B3LYP-D4 in C-PCM water, in PySCF, 19 runs (49 to 59 atoms): 1,008 to 2,465 s each on 32 vCPUs (AMD EPYC, Intel Xeon).", "a search by a learned potential (OrbMol-v2, with a cheap continuum), with single points and forces by B3LYP-D4 in C-PCM water in PySCF (26 atoms): 625 s on 16 vCPUs (AMD EPYC).", "def2-TZVPD single points in PySCF, in four functionals in SMD water, and in ωB97M-V also in C-PCM and a vacuum (26 atoms): 751 s on 8 vCPUs (AMD EPYC).", "a search for forms with more bound waters by a learned potential (OrbMol-v2, with a cheap continuum), with single points by B3LYP-D4 in C-PCM water in PySCF (26 atoms): 79 s on 8 vCPUs (Intel Xeon).", "def2-TZVPD single points in PySCF, in three functionals in SMD water, 3 runs (56 to 62 atoms): 1,114 to 1,664 s each on 32 vCPUs (AMD EPYC, Intel Xeon).", "relaxation with outer waters by B3LYP-D4 in C-PCM water, in PySCF (62 atoms): 1,064 s on 32 vCPUs (AMD EPYC)."]}